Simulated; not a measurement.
{"film": "amorphous In–Ga–Zn oxide (In:Ga:Zn = 3:2:1)", "defect": "one added H", "method": "Plane-wave PAW DFT in VASP 6.6.1, with the potentials In_d, Ga_d_GW, Zn, O and H, at 450 eV, in a periodic amorphous cell of about 72 metal atoms, made self-consistent at the one k-point (¼, ¼, ¼). Each run begins with a rough one in PBEsol, which in a charged cell gives a BRMIX warning, as it starts from neutral atoms. Every run is a single point at a structure that r²SCAN relaxed in our DFT code, in a cell that a learned potential had quenched. A defect's structure is a minimum from a search about one site. It needn't be the lowest there, nor its charge the stable one. The cell has one defect for about 100 O, and a uniform background cancels any charge. Its O are matched to the perfect film's by the least movement, which also names any vacant site, and a distance from the defect is from the nearest of that site and its H. r²SCAN and LAK are meta-GGAs, and HSE06 is a screened hybrid. A shift is a core electron's binding energy, as XPS sees it, less its element's mean in the perfect cell. An initial-state shift has no hole, and is that of the depth of r²SCAN's 1s level, for the metals too. A shift with the hole comes from the cost in total energy of taking an electron from one atom's O 1s, In 3d, Ga 2p or Zn 2p shell and out of the cell, while the valence electrons relax, without spin, and the atoms and the other core electrons are held. That cost less the 1s level's depth is set against its mean over eight O, or two atoms of that metal, drawn at random from the perfect cell, and the difference is added to the initial-state shift. A defect's cell is aligned with the perfect one on the levels of the half of the atoms that lie furthest from the defect. The atoms described are any hydroxyl's O, the nearest metal to any H on metal and, where electrons are trapped, the nearby metal or pair of metals whose spheres gain most s electrons in r²SCAN. Beside an H, those must also match the metals that hold the electrons in our DFT code. If that leaves no O or no metal, the most changed one is added, which is that within 4 Å whose 1s level the defect moves most, up or down. In, Ga and Zn count as bonded to O within 2.65, 2.35 and 2.5 Å, and to H within 2.45, 2.2 and 2.25, and H to O within 1.3.", "film's_making": "The film is modelled by 8 cubic, periodic and stoichiometric cells of 174 atoms, with no surface and no hydrogen of their own. A learned potential cooled each from a melt, at 10 K/ps from 1,900 to 700 K, at no pressure. r²SCAN relaxed the cells to zero pressure, though a cube keeps a shear stress of about 1 GPa, and aged them: it put a vacancy (neutral, and +2) or a proton at each O, or a hydride beside each metal atom, relaxed, undid that and relaxed again, and kept any form that was over 0.04 eV lower with no O–O or metal–metal bond. A wider search can still find lower ones. A sputtered or ALD film isn't made so, and its structure may differ.", "known_errors": "An initial-state shift can have the wrong sign beside a defect: in our first 450 or so defects, r²SCAN's hole added 0.4 to 1.0 eV at a hydroxyl, and took 0.3 to 1.0 eV from a metal with trapped electrons, 0.2 ± 0.1 from a hydride's metal and 0.1 ± 0.2 from an O beside a vacancy. Beside a charged defect that was alone, with no free carriers, the shifts would be roughly 0.2 eV higher for each positive charge and lower for each negative one, which can be 100% of them, and that isn't added. The few drawn atoms leave the zero of the shifts with a hole unsure by about 0.04 eV, or 8% of a shift of 0.5 eV. In five defects' cells, a cutoff of 600 eV or four k-points moved r²SCAN's shifts by at most 0.01 eV, or 2% of their mean size. Between gases, such shifts were within about 5% of those of PySCF with all electrons, though each metal had only two or three gases. No larger cell was tried, and no second code has repeated a film.", "lab_check": "Against hydroxyls' measured O 1s shifts in eight crystalline hydroxides and oxyhydroxides, r²SCAN's were 14% (0.16 eV) off on average, mostly too small, which passes our bar of 25%. LAK's and HSE06's were 12% off. In amorphous InGaZnO₄, ZnGa₂O₄ and ZnAl₂O₄, seven separations of O 1s from a metal's line, less the same in that metal's own oxide, were 92% (0.23 eV) off in r²SCAN, which misses that bar, though the sources themselves scatter by 0.1 to 0.3 eV. The shifts of metal–metal bonds in GaSe and InSe had the right sign and were 33% too small, but are too few for a test. No shift at a vacancy or a hydride was checked.", "series": "XPS shifts: added H atoms in amorphous In–Ga–Zn oxide (In:Ga:Zn = 3:2:1)", "cell": {"name": "cell 4, site 78", "atoms_with_no_defect": "In36 Ga24 Zn12 O102", "side_Å": 13.03, "film's_density_g/cm³": 6.15}, "charge": "+1", "hydrogen_is": "a hydroxyl", "atoms_within_4_Å_of_the_defect_or_described_below,_by_their_numbers_in_this_cell,_xyz_in_Å": "H 174: 0.00 0.00 0.00; O 98: 0.33 -0.58 0.72; O 96: -0.16 1.52 -1.05; Zn 64: -0.86 0.06 2.23; In 27: 2.47 0.05 0.73; Zn 71: -0.76 0.46 -2.61; O 126: -0.52 1.90 2.17; O 79: 2.77 -0.79 -1.27; Ga 41: -1.82 2.40 -0.94; O 81: 0.80 -0.88 -2.96; O 143: -2.96 1.49 0.16; O 119: -2.39 -0.56 -2.29; O 78: 1.95 0.68 2.71; Ga 51: 1.19 2.56 1.94; O 117: -2.91 -1.82 0.20; O 149: 2.61 2.17 0.56; O 97: 1.04 -3.24 -0.75; Ga 42: 1.75 -2.24 -2.06; In 33: 1.43 3.01 -1.14; Ga 44: 1.68 -3.02 0.94; Zn 68: -3.54 -0.07 -0.78; In 1: -1.61 -2.94 1.49; Ga 50: 2.37 0.21 -2.84; O 75: -1.98 -1.28 3.01; O 135: 2.96 -1.87 1.56; O 95: 0.36 -3.22 2.17", "atoms": [{"line": "O 1s of atom 98", "is": "a hydroxyl's O", "neighbours_(and_how_many_O_each_metal_has)": "Zn at 2.03 Å (3 O), In at 2.23 Å (6 O); H at 0.985 Å", "from_the_defect_Å": 0.98, "in_the_perfect_film": "Ga at 1.85 Å (4 O), Zn at 1.90 Å (4 O), In at 2.17 Å (6 O)", "moved_from_there_Å": 0.33, "initial-state_shift_in_r²SCAN_eV": 0.36, "of_which_the_change_from_the_perfect_film_eV": 0.53, "shift_with_the_hole_eV": {"r²SCAN": 0.89, "LAK": 1.05, "HSE06": 0.9}}, {"line": "Zn 2p of atom 64", "is": "the most changed metal within 4 Å", "neighbours": "O at 1.87, 1.91 and 2.03 Å; nearest metal Zn at 3.13 Å", "from_the_defect_Å": 2.4, "in_the_perfect_film": "O at 1.90, 1.91, 2.11 and 2.12 Å; nearest metal Ga at 2.83 Å", "moved_from_there_Å": 1.54, "initial-state_shift_in_r²SCAN_eV": 0.72, "of_which_the_change_from_the_perfect_film_eV": 0.51, "shift_with_the_hole_eV": {"r²SCAN": 0.65, "LAK": 0.66, "HSE06": 0.69}}], "other_atoms_within_4_Å": {"columns": "the atom (and its neighbours), its distance from the defect in Å, its initial-state shift in r²SCAN, and the change in that from the perfect film, in eV", "rows": ["O 96 (InGaZn, was InGaZn2) 1.85 -0.07 -0.30", "In 27 (6 O) 2.57 0.03 0.06", "Zn 71 (5 O, was 4 O) 2.76 -0.07 -0.21", "O 126 (InGaZn) 2.93 -0.16 0.21", "O 79 (InGa2, was InGa3) 3.15 0.58 0.00", "Ga 41 (4 O) 3.16 -0.20 -0.23", "O 81 (Ga3Zn) 3.20 0.46 0.02", "O 143 (Ga2Zn, was Ga2Zn2) 3.31 -0.15 -0.71", "O 119 (InZn2) 3.36 -0.54 -0.11", "O 78 (InGa2Zn) 3.40 0.04 0.13", "Ga 51 (5 O) 3.42 0.20 0.09", "O 117 (In3Zn) 3.44 -0.15 -0.08", "O 149 (In3Ga) 3.44 0.50 -0.04", "O 97 (InGa2) 3.48 0.62 0.18", "Ga 42 (4 O) 3.51 0.43 0.01", "In 33 (6 O) 3.52 -0.08 -0.08", "Ga 44 (4 O) 3.58 0.20 0.29", "Zn 68 (4 O, was 5 O) 3.63 -0.35 -0.21", "In 1 (5 O) 3.67 -0.11 0.12", "Ga 50 (4 O) 3.71 0.49 0.01", "O 75 (In3Zn, was In3) 3.82 0.22 0.94", "O 135 (InGa2) 3.83 0.55 0.24", "O 95 (InGa2) 3.90 -0.06 -0.23"]}, "initial-state_shifts_in_r²SCAN_of_the_cell's_101_O_other_than_a_hydroxyl's": {"mean_change_from_the_perfect_film_of_the_13_within_4_Å_eV": 0.02, "greatest_eV": {"here": 0.89, "at_the_same_sites_in_the_perfect_film": 0.91}, "number_over_+0.8_eV": {"here": 1, "at_the_same_sites_in_the_perfect_film": 1}}, "rough_addition_to_the_shifts_beside_the_defect_if_it_were_alone,_with_no_background_or_free_carriers,_as_a_point_charge_in_the_film's_calculated_static_permittivity_eV": 0.18, "mean_seconds_for_one_hole_on_16_vCPUs,_with_the_last_two_starting_from_r²SCAN's_orbitals": {"the start in PBEsol": 258, "r²SCAN": 353, "LAK": 730, "HSE06": 2858}, "run_times": ["r²SCAN ground state, with core levels and field gradients, in VASP, 2 runs (174 to 175 atoms): 548 to 601 s each on 16 vCPUs (AMD EPYC).", "single points with a core hole in r²SCAN, then LAK, then HSE06, in VASP, 2 runs (175 atoms): 3,668 to 4,736 s each on 16 vCPUs (AMD EPYC).", "LAK ground state, with core levels and field gradients, in VASP (175 atoms): 1,039 s on 16 vCPUs (AMD EPYC).", "HSE06 ground state, with core levels and field gradients, in VASP (175 atoms): 4,412 s on 16 vCPUs (AMD EPYC)."]}